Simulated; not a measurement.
{"formula": "Y3Rh2Sn3", "space_group": "P-62m", "property": "electric field gradients and quadrupole couplings", "method": {"name": "r²SCAN", "program": "dft", "known_error": "In our tests on 74 crystals, 83 quadrupole couplings of various elements lay typically 10% from the measured ones, and within 25% four times in five, though small ones can be far off."}, "notes": ["The gradients are for atoms at rest. Vzz is the tensor's principal value of largest size.", "Spin–orbit coupling is left out, which can move the gradients at and beside Sn. In our tests it moved some heavy elements' by next to nothing, and Bi's in Bi₂Se₃ by over half."], "caution": "Some of these results are doubtful; see the notes after them.", "values": {"sites": {"Y": {"Vzz_1e21_V_per_m2": 6.39, "asymmetry": 0.16}, "Rh": {"Vzz_1e21_V_per_m2": 13.5, "asymmetry": 0.0, "Vzz_axis": "along c"}, "Sn": {"Vzz_1e21_V_per_m2": -15.6, "asymmetry": 0.08}}}, "structure": {"cell": {"a": 7.556, "c": 3.696}, "sites": [["Y", "3f", 0.4069, 0, 0], ["Rh", "2d", "1/3", "2/3", 0.5], ["Sn", "3g", 0.7465, 0, 0.5]], "relaxed_in": "r²SCAN", "starting_structure": "a calculated one from the Alexandria database"}, "ground_state": {"method": "r²SCAN", "program": "dft", "energy_above_hull_meV_per_atom": 85, "magnetic_order": "none"}, "notes_on_the_results": {"notes": ["By Löwdin's projections, Rh's d orbitals hold 8.51 electrons, and dxy + dx²−y² − (dxz + dyz)/2 − dz² is −0.01, with z along the axis of Vzz. These counts move charge from anions to cations, so they compare only between sites with like neighbours, and to about 0.03 electron. A positive imbalance makes Vzz more positive, but uneven p orbitals, which aren't counted, often outweigh it.", "At Y and Sn, a coarser mesh of k-points may change the gradient by up to a quarter, or by 0.04 × 10²¹ V/m² where it is small.", "The remaining notes are on the crystal's structure and ground state.", "Another structure of this formula, one built by analogy with a form of Y₃Rh₂Si₃, in space group Cmcm, lies 80 meV per atom below the crystal."]}, "run_times": {"this_property": ["r²SCAN single point with electric field gradients (8 atoms, 2,662 k-points): 30 s on 16 vCPUs (Intel Xeon).", "r²SCAN single point with electric field gradients (8 atoms, 1,377 k-points): 53 s on 4 vCPUs (Intel Xeon).", "r²SCAN single point (8 atoms, 637 k-points): 40 s on 4 vCPUs (Intel Xeon).", "Together these used 14 vCPU-minutes."]}}